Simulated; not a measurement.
{"formula": "AgIn(SeO4)2", "space_group": "C2/m", "property": "spin–orbit splittings at the band edges", "method": {"name": "r²SCAN with spin–orbit coupling", "program": "dft", "known_error": "In our tests on 11 semiconductors with no atom heavier than tellurium, r²SCAN's split-off energies were typically 5% under the measured ones (in Carrier and Wei, arXiv:cond-mat/0403409), while its gaps are usually too narrow, and its spin splittings have had only one test against measurement (Sakano et al., arXiv:1205.3005)."}, "notes": ["The bands, and so the gap, were made self-consistent with spin–orbit coupling, with no atom moved.", "The crystal has an inversion, which with time reversal keeps every level twofold, so no band's spins are split.", "Coordinates of k are in the reciprocal axes of the conventional cell.", "The remaining notes are on the crystal's structure and ground state.", "r²SCAN puts Cu's and Ag's filled d levels too high, so such a compound's gap is typically 0.8 to 1.5 eV too narrow, and can close."], "structure": {"cell": {"a": 8.428, "b": 5.609, "c": 7.409, "beta": 89.22}, "sites": [["Ag", "2a", 0, 0, 0], ["In", "2c", 0, 0, 0.5], ["Se", "4i", 0.3625, 0, 0.2715], ["O", "4i", 0.2494, 0, 0.4555], ["O", "4i", 0.273, 0, 0.0809], ["O", "8j", 0.021, 0.2602, 0.715]], "relaxed_in": "r²SCAN", "starting_structure": "a calculated one, made by putting other elements into a structure from the Materials Project or the Crystallography Open Database and relaxing it with the learned potential PET-OMat"}, "values": {"r²SCAN_gap_without_the_coupling_eV": 1.5, "r²SCAN_gap_with_the_coupling_eV": 1.45, "valence_top_at": "near k = (0.35, 0.55, 0.25)", "conduction_bottom_at": "Γ", "valence_spin_splitting_meV": 0, "valence_spin_splitting_coefficient_α_eV_Å": 0, "conduction_spin_splitting_meV": 0, "conduction_spin_splitting_coefficient_α_eV_Å": 0}, "ground_state": {"method": "r²SCAN", "program": "dft", "energy_above_hull_meV_per_atom": 1, "magnetic_order": "none"}, "notes_on_the_results": {"notes": ["Without the coupling, neither edge is a threefold level that lies clear of the other bands, so no split-off energy is given."]}, "run_times": {"this_property": ["r²SCAN+SOC single point with band energies (12 atoms, 48 k-points, with a search for the band edges over many further k-points): 13 s on 16 vCPUs (AMD EPYC)."]}}